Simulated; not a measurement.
{"material": "amorphous Sn₄₈Zn₃₄W₁₈ oxide", "family": "amorphous oxide semiconductors", "design": {"base": "Sn", "second": "W", "second_percent": 18, "third": "Zn", "third_percent": 34, "fourth": null, "fourth_percent": 0}, "nominal_atomic_percent": {"O": 64.79, "Sn": 16.9, "W": 6.34, "Zn": 11.97}, "method": "One cell of this glass, which learned potentials quenched from the melt and DFT then relaxed. One cell's values scatter about the glass's. Springs kept the hot anions from pairing. So fast a quench leaves more disorder than a real glass has, and the composition may really crystallise or unmix. VASP then calculated the cells in r²SCAN+rVV10 at one k-point, without spin. A cell counts as relaxed if no force is over 0.15 eV/Å. A learned potential proposes how the ions follow a strain or a field, and directions in which it slides are pinned. That can leave one cell's modulus a fifth too high. The moduli are Voigt's averages, an upper bound. Neighbours are counted within 1.32 times the cation's usual distance to its three nearest anions, and their means are over the cations. The mean bond length averages each kind of bond's median. The formation energy is from the elements' crystals and molecules, whose runs had their own cutoff and k-meshes, with no correction. The electrons' responses are plain r²SCAN's. ε∞ is from our DFT code, by perturbation theory on a 3×3×3 mesh, with the cells as VASP had relaxed them. The ions' part of κ is VASP's, with Born charges from a finite field at one k-point. The spectrum is VASP's, of independent electrons on a 3×3×3 mesh, with the empty bands raised by HSE06's shift. Tauc's line is fitted where α is 30,000 to 200,000 per cm, and no gap is given where it ends well below the cells' lowest transitions. The index is at 633 nm, from our DFT code's ε∞, with that spectrum's dispersion.", "check_against_measurements": {"summary": "Against measurements on dense films and bulk glasses of oxides and oxynitrides, this method's mean error, and its root-mean-square error in a change, were: density 1% low and 5% (45 cases); Young's modulus 18% low and 21% (29 cases); index 1% high and 3% (34 cases); dielectric constant κ 3% low and 37% (76 cases); Tauc gap 13% low and 23% (31 cases, and 1 with no value). Over amorphous materials of all sorts, they were 1% high and 2% for 50 bond lengths, and 1% high and 13% for 53 coordination numbers. No formation energy or thermal conductivity was compared. Those cases had ε∞ from VASP's finite field at one k-point, so the index and κ with our DFT code's ε∞ haven't been compared with measurements.", "properties": {"density": {"bar": "met", "least_change_taken_as_resolved": "12%"}, "Young's modulus": {"bar": "missed, with an error in a change of 21% (23% among films), against a bar of 11% and 64% for predicting no change", "least_change_taken_as_resolved": "26%"}, "refractive index": {"bar": "missed, with an error in a change of 4.1% among films, against a bar of 3.5% and 19% for predicting no change", "least_change_taken_as_resolved": "7%"}, "dielectric constant κ": {"bar": "missed, with an error in a change of 37% (45% among films), against a bar of 15% and 90% for predicting no change", "least_change_taken_as_resolved": "57%"}, "mean bond length": {"bar": "missed, with an error in a change of 2.7% among films, against a bar of 2% and 22% for predicting no change", "least_change_taken_as_resolved": "4%"}, "mean coordination number": {"bar": "missed, with an error in a change of 13% (15% among films), against a bar of 10% and 69% for predicting no change", "least_change_taken_as_resolved": "17%"}}}, "atoms_in_the_cell": {"O": 64, "Sn": 17, "W": 6, "Zn": 12}, "density_g_per_cm3": 6.258, "youngs_modulus_gpa": 91.1, "mean_coordination": 5.257, "mean_bond_length_angstrom": 2.003, "formation_energy_ev_per_atom": -1.807, "static_dielectric_constant": 12.705, "refractive_index": 2.05, "tauc_gap_ev": 3.195, "bulk_modulus_gpa": 80.984, "shear_modulus_gpa": 34.704, "electronic_dielectric_constant": 4.02, "hse06_gap_between_levels_at_gamma_ev": 2.877, "failures": [], "structure_from_the_learned_potential": {"cubic_cell_side_angstrom": 10.981, "positions_angstrom": {"O": [[1.587, 4.085, 10.033], [6.659, 4.909, 6.783], [6.369, 6.833, 4.601], [4.714, 6.479, 7.111], [5.54, 5.543, 2.077], [4.488, 0.258, 7.047], [5.497, 8.311, 1.766], [6.962, 0.184, 8.277], [2.549, 4.568, 2.322], [8.147, 1.302, 10.62], [2.921, 7.086, 1.109], [3.143, 7.416, 3.938], [9.19, 6.913, 2.489], [0.793, 10.187, 8.872], [0.891, 8.526, 2.618], [5.42, 2.109, 9.792], [0.406, 5.503, 1.285], [5.226, 2.741, 5.83], [0.285, 3.184, 3.049], [10.058, 8.115, 0.081], [8.593, 1.546, 2.967], [9.819, 8.461, 8.662], [2.749, 2.337, 0.766], [8.708, 4.019, 1.703], [10.011, 10.537, 2.238], [4.013, 1.134, 4.192], [6.126, 0.467, 2.486], [0.821, 5.757, 4.586], [5.276, 9.585, 4.557], [3.004, 8.714, 7.383], [4.659, 7.313, 10.223], [10.115, 9.216, 4.355], [1.9, 0.634, 6.767], [2.529, 1.202, 9.339], [3.561, 3.292, 7.717], [6.016, 8.731, 7.193], [10.947, 2.381, 8.149], [8.684, 7.092, 5.964], [10.813, 0.512, 4.76], [0.188, 7.626, 6.405], [7.357, 3.552, 4.359], [4.897, 2.631, 2.313], [4.032, 10.258, 1.8], [9.766, 5.412, 9.935], [1.556, 9.304, 0.187], [1.461, 7.232, 9.459], [9.347, 5.007, 4.786], [6.971, 0.822, 5.018], [3.981, 9.769, 9.701], [8.337, 10.131, 6.066], [7.792, 2.805, 8.109], [1.983, 9.775, 4.781], [3.917, 4.818, 4.771], [7.642, 9.409, 3.182], [7.478, 9.22, 10.149], [7.464, 6.961, 8.519], [1.59, 0.427, 2.591], [1.869, 2.849, 5.475], [9.57, 4.861, 7.292], [7.813, 6.689, 0.182], [10.865, 2.165, 0.249], [0.962, 5.192, 7.201], [4.191, 4.554, 10.507], [9.538, 2.511, 5.552]], "Sn": [[1.076, 3.568, 1.197], [2.84, 10.506, 8.225], [0.325, 1.798, 6.21], [3.433, 2.904, 9.743], [9.309, 3.364, 3.474], [3.684, 8.786, 0.438], [3.479, 1.724, 6.057], [8.185, 3.781, 6.292], [8.853, 10.901, 4.194], [3.443, 1.139, 2.242], [6.728, 6.956, 6.625], [4.691, 6.297, 3.656], [4.648, 4.562, 6.614], [5.948, 2.158, 3.937], [10.945, 4.339, 8.787], [9.438, 5.657, 0.944], [6.324, 10.494, 6.405]], "W": [[8.392, 7.839, 9.754], [7.071, 1.635, 9.266], [10.736, 5.954, 6.012], [0.771, 10.06, 3.561], [0.507, 8.634, 9.9], [5.886, 9.736, 2.893]], "Zn": [[1.628, 6.662, 2.489], [2.937, 6.046, 10.44], [4.552, 8.065, 8.44], [1.948, 4.174, 4.11], [4.277, 4.212, 1.449], [9.723, 8.659, 2.116], [9.487, 1.157, 1.216], [5.907, 6.648, 0.551], [9.63, 8.804, 6.377], [0.63, 1.273, 9.707], [2.921, 8.27, 5.596], [8.235, 6.633, 4.042]]}}, "structure_relaxed_by_dft": {"cubic_cell_side_angstrom": 10.937, "positions_angstrom": {"O": [[1.614, 4.125, 9.975], [6.617, 4.917, 6.739], [6.351, 6.858, 4.559], [4.658, 6.488, 7.027], [5.584, 5.446, 2.069], [4.486, 0.281, 7.05], [5.421, 8.149, 1.897], [6.968, 0.195, 8.26], [2.546, 4.496, 2.298], [8.127, 1.308, 10.618], [2.911, 6.995, 1.154], [3.118, 7.406, 3.928], [9.191, 6.883, 2.473], [0.75, 10.176, 8.863], [0.892, 8.502, 2.587], [5.395, 2.089, 9.774], [0.413, 5.463, 1.265], [5.203, 2.75, 5.773], [0.271, 3.154, 3.059], [9.993, 8.078, 0.076], [8.516, 1.54, 2.976], [9.752, 8.418, 8.61], [2.747, 2.307, 0.738], [8.685, 3.976, 1.681], [9.968, 10.517, 2.217], [3.988, 1.139, 4.162], [6.114, 0.422, 2.49], [0.826, 5.77, 4.505], [5.255, 9.571, 4.597], [2.95, 8.688, 7.382], [4.608, 7.269, 10.178], [10.089, 9.175, 4.339], [1.89, 0.624, 6.732], [2.513, 1.228, 9.28], [3.568, 3.306, 7.678], [5.995, 8.711, 7.198], [10.908, 2.392, 8.118], [8.676, 7.08, 5.947], [10.767, 0.527, 4.728], [0.247, 7.624, 6.374], [7.323, 3.561, 4.344], [4.926, 2.57, 2.248], [4.059, 10.173, 1.784], [9.717, 5.408, 9.883], [1.562, 9.211, 0.173], [1.399, 7.153, 9.39], [9.313, 5.007, 4.765], [6.956, 0.844, 5.036], [3.96, 9.746, 9.699], [8.317, 10.094, 6.067], [7.759, 2.846, 8.116], [2.008, 9.757, 4.747], [3.934, 4.84, 4.674], [7.623, 9.333, 3.189], [7.399, 9.171, 10.1], [7.407, 6.893, 8.48], [1.591, 0.441, 2.552], [1.873, 2.86, 5.463], [9.546, 4.879, 7.254], [7.757, 6.642, 0.188], [10.819, 2.17, 0.23], [0.976, 5.168, 7.123], [4.22, 4.552, 10.466], [9.49, 2.505, 5.553]], "Sn": [[1.068, 3.523, 1.213], [2.834, 10.479, 8.213], [0.331, 1.803, 6.186], [3.436, 2.914, 9.693], [9.257, 3.351, 3.476], [3.65, 8.699, 0.444], [3.474, 1.716, 6.03], [8.149, 3.791, 6.28], [8.813, 10.85, 4.188], [3.453, 1.108, 2.208], [6.691, 6.956, 6.577], [4.692, 6.355, 3.542], [4.615, 4.573, 6.527], [5.953, 2.138, 3.896], [10.917, 4.349, 8.737], [9.4, 5.627, 0.935], [6.308, 10.47, 6.409]], "W": [[8.325, 7.787, 9.714], [7.055, 1.645, 9.257], [10.703, 5.96, 5.955], [0.771, 10.03, 3.545], [0.474, 8.579, 9.844], [5.85, 9.65, 2.922]], "Zn": [[1.578, 6.626, 2.538], [2.819, 5.95, 10.439], [4.511, 8.023, 8.404], [1.984, 4.17, 4.099], [4.276, 4.16, 1.449], [9.664, 8.646, 2.099], [9.437, 1.186, 1.221], [5.836, 6.488, 0.479], [9.633, 8.792, 6.403], [0.604, 1.228, 9.659], [2.866, 8.194, 5.606], [8.217, 6.661, 4.02]]}}, "run_times": ["r²SCAN response to a field in our DFT code, 4 runs (99 to 103 atoms): 32 to 36 s each on one H100."]}